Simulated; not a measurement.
{"formula": "TaCrB2", "space_group": "Amm2", "property": "electric field gradients and quadrupole couplings", "method": {"name": "r²SCAN", "program": "dft", "known_error": "In our tests on 74 crystals, 83 quadrupole couplings of various elements lay typically 10% from the measured ones, and within 25% four times in five, though small ones can be far off."}, "notes": ["The gradients are for atoms at rest. Vzz is the tensor's principal value of largest size. A coupling is the size of eQVzz/h, for the isotope's tabulated quadrupole moment Q (Stone, IAEA, INDC(NDS)-0833, 2021). A site's number counts its element's sites in the structure's order.", "Spin–orbit coupling is left out, which can move the gradients at and beside Ta. In our tests it moved some heavy elements' by next to nothing, and Bi's in Bi₂Se₃ by over half.", "The remaining notes are on the crystal's structure and ground state.", "r²SCAN puts the magnetic metals Cr, Fe and Co too low in energy beside many of their compounds, so one that has been made can seem unstable, most of all where that element is among its competing phases."], "caution": "Some of these results are doubtful; see the notes after them.", "structure": {"cell": {"a": 3.032, "b": 3.131, "c": 8.274}, "sites": [["Ta", "2a", 0, 0, 0], ["Cr", "2b", 0.5, 0, 0.2919], ["B", "2a", 0, 0, 0.7138], ["B", "2b", 0.5, 0, 0.5957]], "relaxed_in": "r²SCAN", "starting_structure": "a calculated one from the Alexandria database"}, "values": {"sites": {"Ta": {"Vzz_1e21_V_per_m2": 3.96, "asymmetry": 0.07, "isotope": "181Ta", "quadrupole_coupling_size_MHz": 304, "highest_NQR_line_MHz": 65.0}, "Cr": {"Vzz_1e21_V_per_m2": -2.35, "asymmetry": 0.49, "isotope": "53Cr", "quadrupole_coupling_size_MHz": 8.51, "highest_NQR_line_MHz": 4.42}, "B1": {"Vzz_1e21_V_per_m2": -0.28, "asymmetry": 0.57, "Vzz_axis": "along c", "isotope": "11B", "quadrupole_coupling_size_MHz": 0.272, "highest_NQR_line_MHz": 0.143}, "B2": {"Vzz_1e21_V_per_m2": 0.44, "asymmetry": 0.21, "Vzz_axis": "along c", "isotope": "11B", "quadrupole_coupling_size_MHz": 0.435, "highest_NQR_line_MHz": 0.219}}}, "ground_state": {"method": "r²SCAN", "program": "dft", "energy_above_hull_meV_per_atom": 80, "magnetic_order": "none"}, "notes_on_the_results": {"notes": ["By Löwdin's projections, B1's p orbital along the axis of Vzz holds 0.93 electrons, and the two across it 0.86 each on average; B2's p orbital along the axis of Vzz holds 0.90 electrons, and the two across it 0.90 each on average. These counts move charge from anions to cations, so they compare only between sites with like neighbours, and to about 0.03 electron. In our tests an imbalance of under 0.2 electron followed the gradient poorly.", "At Ta and Cr, a coarser mesh of k-points may change the gradient by up to a quarter, or by 0.04 × 10²¹ V/m² where it is small."]}, "run_times": {"this_property": ["r²SCAN single point with electric field gradients, 2 runs (4 atoms): 12 s (10,164 k-points) and 40 s (26,244 k-points) on 16 vCPUs.", "r²SCAN single point (4 atoms, 5,376 k-points): 28 s on 4 vCPUs (AMD EPYC).", "Together these used 16 vCPU-minutes."]}}